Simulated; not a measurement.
{"formula": "Y4Mg3Pt", "space_group": "P4/mmm", "property": "plasma frequency and Fermi velocity", "method": {"name": "r²SCAN", "program": "The DFT code and BoltzTraP2 26.3.1", "known_error": "In our tests on 28 metals, its plasma frequencies missed the measured ones by 13% in the median and were mostly too high, most of all in the magnets Fe and FeSn, at 1.7 and 2.6 times the measured."}, "notes": ["BoltzTraP2 interpolated the bands from 912 irreducible k-points. The sums over the Fermi surface are at 300 K, without spin–orbit coupling. The plasma frequency is Drude's, unscreened. All electrons are taken to have one mean free path λ, which isn't calculated. Correlations that make electrons heavier are left out.", "These are the figures of the magnetic order that is given, and can change much with that order."], "caution": "The crystal's structure or ground state is in some doubt; see the notes after the results.", "values": {"plasma_frequency_eV": 2.99, "rms_fermi_velocity_1e5_m_per_s": 3.55, "resistivity_times_mean_free_path_1e-16_ohm_m2": 20.9, "lowest_plasma_frequency_eV": 2.82, "highest_plasma_frequency_eV": 3.08, "resistivity_times_mean_free_path_along_best_axis_1e-16_ohm_m2": 20.2, "resistivity_times_mean_free_path_along_worst_axis_1e-16_ohm_m2": 22.5}, "structure": {"cell": {"a": 3.661, "c": 15.349}, "sites": [["Y", "2g", 0, 0, 0.1315], ["Y", "2g", 0, 0, 0.3954], ["Mg", "1c", 0.5, 0.5, 0], ["Mg", "2h", 0.5, 0.5, 0.26], ["Pt", "1d", 0.5, 0.5, 0.5]], "relaxed_in": "r²SCAN", "starting_structure": "a calculated one from the Alexandria database"}, "ground_state": {"method": "r²SCAN", "program": "dft", "energy_above_hull_meV_per_atom": 41, "magnetic_order": "antiferromagnetic", "kind_of_order_is_decided_in_this_method": false}, "notes_on_the_results": {"notes": ["The plasma frequency is 3.08 eV in the ab plane and 2.82 along c, with a root mean square of 2.99. On their own k-mesh, these sums have 0.70 states per eV and atom at the Fermi level.", "The resistivity times λ is 20.2 × 10⁻¹⁶ Ω m² in the ab plane and 22.5 along c, with a harmonic mean of 20.9.", "The remaining notes are on the crystal's structure and ground state.", "The magnetic order is undecided, since the lowest states are too close to rank with confidence. DFT often gives a metal weak moments that the real one lacks, so this one's may not be real."]}, "run_times": {"this_property": ["r²SCAN single point with band energies, 8 runs (16 atoms, 242 k-points, spin-polarised): from 28 s (bands at 30 k-points) to 97 s (bands at 456 k-points) on 16 vCPUs (AMD EPYC), summing to 10 min.", "BoltzTraP2, band interpolation and Boltzmann transport, 4 runs (16 atoms, 30 bands): from 5 s (30 irreducible k-points) to 19 s (912 irreducible k-points) on 4 vCPUs (AMD EPYC), summing to 39 s.", "Together these used 2.7 vCPU-hours."]}}